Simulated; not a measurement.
{"formula": "Ir2VAl", "space_group": "P4/mmm", "property": "orbital make-up of the electronic states", "method": {"name": "r²SCAN, with Löwdin's projections of the states", "program": "our DFT code", "known_error": "In our tests on 61 crystals, our DFT code and VASP agreed within 0.05 eV on a centre and 1 point on a share nine times in ten, but another choice of orbitals often changes a share by 10 to 60% of itself, and typically moves a centre by 0.1 eV, or by 0.3 for an early metal's d and 0.7 for a metal's p."}, "notes": ["Our DFT code projects the states on free atoms' orbitals, made orthogonal by Löwdin's method, and our own script averages over energy, so counts and shares are approximate.", "A shell's centre is the mean energy of the middle 80% of its filled states, over all its element's atoms, and its marks are the means around their 10% and 90% points. Its count includes its share of the bonds, so a formally empty shell has one too.", "Energies are from the Fermi level, and states are counted down to −12 eV, or −17 for V 3d and Al 3p. A shell may have gaps between its marks, so its centre is a mean and needn't be a level. Weight in a distant band can pull a mark far out, and the centre too.", "Densities of states are of both spins, and are converged to about 5%, except beside narrow peaks and in dips. Those at the Fermi level are averaged over about 0.1 eV, so beside a steep edge they take in its tail.", "The rest of the states lies in shells that aren't named, such as most elements' outer s, or in no orbital, as between the atoms. Most metals' empty p shells aren't projected on, so their neighbours' counts and shares take in part of that weight.", "These states are calculated without spin–orbit coupling, which would split Ir 5d.", "The remaining notes are on the crystal's structure and ground state.", "r²SCAN can give a metal moments that are too large, or that the real one lacks, and can choose the wrong order."], "caution": "The crystal's structure or ground state is in some doubt; see the notes after the results.", "values": {"filled_shells": {"Ir 5d": {"electrons_per_atom": 8.1, "centre_eV": -3.55, "lower_mark_eV": -5.9, "upper_mark_eV": -1.4}, "V 3d": {"electrons_per_atom": 3.8, "centre_eV": -2.38, "lower_mark_eV": -5.1, "upper_mark_eV": -0.4}, "Al 3p": {"electrons_per_atom": 2.3, "centre_eV": -5.02, "lower_mark_eV": -8.7, "upper_mark_eV": -1.4}}, "states_at_the_fermi_level_per_eV_per_atom": 0.39, "mean_states_per_eV_per_atom_in_ranges_from_the_fermi_level": {"−1.5 to 0 eV": 0.61, "−0.3 to 0 eV": 0.44, "0 to 0.3 eV": 0.43, "0 to 1.5 eV": 0.77}, "shares_at_the_fermi_level_percent": {"V 3d": 51, "Ir 5d": 33, "Al 3p": 5, "the rest": 10}, "states_at_the_fermi_level_per_eV_per_atom_of_its_element": {"Ir 5d": 0.26, "V 3d": 0.78, "Al 3p": 0.084}}, "structure": {"cell": {"a": 2.837, "c": 6.77}, "sites": [["Ir", "2g", 0, 0, 0.2577], ["V", "1c", 0.5, 0.5, 0], ["Al", "1d", 0.5, 0.5, 0.5]], "relaxed_in": "r²SCAN", "starting_structure": "a calculated one from the Alexandria database"}, "ground_state": {"method": "r²SCAN", "program": "our DFT code", "energy_above_hull_meV_per_atom": 10, "magnetic_order": "antiferromagnetic"}, "notes_on_the_results": {"notes": ["Within 1.5 eV of the Fermi level the density of states, per eV and atom and averaged over about 0.1 eV, is highest (1.35) at +1.40 eV. Within 1.5 eV of the Fermi level it is lowest (0.38) at +0.05 eV.", "The remaining notes are on the crystal's structure and ground state.", "In its magnetic order, a distortion shifts atoms by up to 0.03 Å, which is averaged out in the structure that is given."]}, "run_times": {"this_property": ["Our DFT code, r²SCAN single point with density of states (16 atoms, 270 k-points, 1,280-point k-mesh for the density of states, spin-polarised): 61 s on 16 vCPUs (AMD EPYC)."]}}